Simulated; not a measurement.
{"formula": "Sr8PtSi2O14", "space_group": "C2", "property": "Seebeck coefficient against doping and temperature", "of": {"carriers": "holes"}, "method": {"name": "Boltzmann equation at a constant relaxation time, on HSE06's bands with spin–orbit coupling, as our own script fitted them to its levels and r²SCAN's", "program": "The DFT code and BoltzTraP2 26.3.1", "known_error": "In our only tests with gaps over 1 eV in r²SCAN, on three oxides and TiCoSb, whose gaps reach 2.2 eV, it fell short of all 14 measured coefficients, typically by a third. Our checks add no k-points between the lines that a note describes, so a value can occasionally be off by several times what they show, above all where many bands cross near an edge, as in a supercell."}, "notes": ["Each mass is that of one parabolic band with as many holes and the same conductivity or Seebeck coefficient.", "While one sign of carrier conducts, the coefficient depends on how the relaxation time changes with energy, and not on its length. The second set of values has scattering in proportion to the density of states, which in doped crystals missed measurements by more, nearly always falling short, and sometimes had the wrong sign.", "The highest power factor is sought among the dopings of 10¹⁷ to 10²¹ per cm³ that give the coefficient the carriers' own sign, and leave the Fermi level within 0.5 eV of the gap.", "Doping only moves the Fermi level in the static crystal's bands, which is crude at 10²¹ per cm³. Phonon drag and polarons are left out, and whether the crystal can be so doped or so heated isn't calculated.", "The remaining notes are on the crystal's structure and ground state.", "In our tests on compounds of Rh, Ir, Pd, Pt or Au with oxygen or a halogen, the gap in r²SCAN was typically 30 to 50% narrower than HSE06's, which may itself be too wide."], "caution": "Some of these results are doubtful; see the notes after them.", "values": {"net_doping_per_cm3": [1e+18, 1e+19, 1e+20, 1e+21], "seebeck_coefficient_microvolt_per_K": {"300 K": [731, 532, 333, 121], "600 K": [741, 542, 342, 129], "900 K": [744, 545, 346, 133]}, "seebeck_coefficient_with_scattering_by_density_of_states_microvolt_per_K": {"300 K": [749, 550, 350, 134], "600 K": [747, 549, 349, 133], "900 K": [747, 548, 348, 134]}, "seebeck_coefficient_by_axis_microvolt_per_K": {"best conducting": {"300 K": [731, 533, 333, 120], "600 K": [739, 541, 341, 127], "900 K": [742, 544, 344, 130]}, "second": {"300 K": [716, 518, 322, 154], "600 K": [780, 582, 384, 183], "900 K": [785, 587, 387, 179]}, "third": {"300 K": [null, null, null, null], "600 K": [null, null, null, null], "900 K": [null, null, null, null]}}, "conductivity_over_relaxation_time_1e18_per_ohm_m_s": {"300 K": [0.0024, 0.024, 0.24, 2.2], "600 K": [0.0017, 0.017, 0.17, 1.5], "900 K": [0.0013, 0.013, 0.13, 1.1]}, "conductivity_over_relaxation_time_by_axis_1e18_per_ohm_m_s": {"best conducting": {"300 K": [0.0071, 0.071, 0.7, 6.4], "600 K": [0.005, 0.05, 0.5, 4.3], "900 K": [0.0037, 0.037, 0.37, 3.1]}, "second": {"300 K": [0.00017, 0.0017, 0.017, 0.13], "600 K": [0.00014, 0.0014, 0.014, 0.14], "900 K": [0.00013, 0.0013, 0.013, 0.12]}, "third": {"300 K": [null, null, null, null], "600 K": [null, null, null, null], "900 K": [null, null, null, null]}}, "fermi_level_below_the_valence_band_top_eV": {"300 K": [-0.18, -0.12, -0.06, 0.01], "600 K": [-0.39, -0.27, -0.15, -0.01], "900 K": [-0.6, -0.43, -0.25, -0.05]}, "conductivity_mass_in_electron_masses": {"300 K": [12, 12, 12, 13], "600 K": [16, 16, 16, 19], "900 K": [22, 22, 22, 26]}, "seebeck_mass_in_electron_masses": {"300 K": [6.3, 6.3, 6.1, 4.6], "600 K": [3.4, 3.4, 3.3, 2.5], "900 K": [2.3, 2.3, 2.3, 1.7]}, "highest_power_factor_over_relaxation_time_1e10_W_per_m_K2_s": {"300 K": 4.1, "600 K": 3.2, "900 K": 2.4}, "doping_at_that_power_factor_per_cm3": {"300 K": 5e+20, "600 K": 5e+20, "900 K": 5e+20}, "seebeck_coefficient_at_that_power_factor_microvolt_per_K": {"300 K": 192, "600 K": 201, "900 K": 204}, "gap_of_these_bands_eV": 3.95}, "structure": {"cell": {"a": 18.93, "b": 5.729, "c": 7.183, "beta": 110.54}, "sites": [["Sr", "4c", 0.0225, 0, 0.8007], ["Sr", "4c", 0.0924, 0.4808, 0.4596], ["Sr", "4c", 0.167, 0.5014, 0.9956], ["Sr", "4c", 0.1852, 0.9958, 0.292], ["Pt", "2a", 0, 0.5003, 0], ["Si", "4c", 0.1712, 0.9787, 0.7063], ["O", "4c", 0.0383, 0.5033, 0.7598], ["O", "4c", 0.0802, 0.261, 0.1414], ["O", "4c", 0.0799, 0.7381, 0.1406], ["O", "4c", 0.0874, 0.0205, 0.541], ["O", "4c", 0.1737, 0.0283, 0.9315], ["O", "4c", 0.1974, 0.7086, 0.6965], ["O", "4c", 0.2302, 0.1551, 0.6565]], "relaxed_in": "r²SCAN", "starting_structure": "a calculated one from the Materials Project"}, "ground_state": {"method": "r²SCAN", "program": "dft", "energy_above_hull_meV_per_atom": 3, "magnetic_order": "none"}, "notes_on_the_results": {"notes": ["The holes are so heavy that they may hop rather than move in bands, which the calculation assumes.", "The bands are r²SCAN's, corrected by a fit to HSE06's own levels at 34 k-points. Near the edges the fit misses a point that is left out of it by about 1 meV, on average.", "The bands have a gap of 3.95 eV, against a gap of 2.62 eV in r²SCAN with spin–orbit coupling.", "Within 0.3 eV of their top, the valence bands have maxima at the zone-boundary point k = (0.5, 0.5, −0.5) (one valley). Here k is in the reciprocal axes of the conventional cell. Valleys with a barrier of under 15 meV between them count as one. Where two bands cross, the interpolation can make the crossing look like a valley.", "The sums count the calculated bands' states within 1.2 eV of the band edges, with BoltzTraP2's limit on the Fermi function's argument (fd._FD_XMAX) set to 60. For the second set, our script finds the mean squared velocity at each energy in bins of 0.005 meV, on up to eight randomly shifted k-meshes.", "BoltzTraP2 interpolated the bands from 489 k-points that symmetry leaves distinct, and misses further points near the edges by about 1 meV. The crystal's lattice planes lie up to 8.9 Å apart, so each k-point near a band edge was put on a line of 16 across the zone, at right angles to those planes. As a check, the sums were repeated with lines of half as many, and with a Fourier series that is smoother from one line to the next, each time with other random shifts. That changes the given tables of Seebeck coefficients and conductivities by 3% or less, with a coefficient's size taken as at least 86 μV/K and at most 500. The values along an axis are null wherever it conducts under 2% as well as the best, since the fit's errors of a few meV can exceed the bands' own dispersion along it.", "The values without an axis are for grains of all orientations side by side. In so low a symmetry the axes are the conductivity's principal ones, which are found anew at each doping and temperature. It can conduct under 5% as well along the second and along the third as it does at best, so the coefficient there is of little use."]}, "run_times": {"this_property": ["r²SCAN+SOC single point with band energies, 4 runs (25 atoms, 24 k-points): from 23 s (bands at 4 k-points) to 90 s (bands at 50 k-points) on 16 vCPUs (AMD EPYC), summing to 4.4 min.", "Gaussian-process model of a hybrid's correction to the bands, 3 runs: 1 to 2 s each on 4 vCPUs, summing to 5 s.", "HSE06+SOC single point with band energies, 3 runs (25 atoms, 9 k-points, light settings): from 1.9 min to 2.1 min (both of those: bands at 9 k-points) on 32 vCPUs (AMD EPYC), summing to 6.0 min.", "r²SCAN+SOC single point with band energies, 5 runs (25 atoms, 24 k-points): from 4.1 min to 7.6 min (both of those: bands at 79 k-points) on 16 vCPUs (Intel Xeon), summing to 27 min.", "BoltzTraP2, band interpolation and Boltzmann transport, 3 runs (25 atoms, 16 bands): from 17 s (253 irreducible k-points) to 20 s (489 irreducible k-points) on 4 vCPUs (AMD EPYC), summing to 55 s.", "BoltzTraP2, band interpolation and search for valleys (25 atoms, 16 bands, 99 irreducible k-points): 2 s on 4 vCPUs (AMD EPYC).", "Together these used 12 vCPU-hours."]}}